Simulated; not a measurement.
{"formula": "CeBr4", "space_group": "C2/m", "property": "refractive index and optical absorption", "method": {"name": "r²SCAN+rVV10 by independent particles, moved to HSE06's gap, without excitons, local fields, phonons or spin–orbit coupling", "program": "dft", "known_error": "In our tests on 54 crystals with direct gaps over 1.2 eV, it missed the refractive index measured below the gap by 3% on average, while Abbe numbers were about a quarter too high, and absorption near the edge was often only half the measured."}, "notes": ["Local fields would lower the index and the absorption most for light polarised perpendicular to its layers. In our tests on four layered semiconductors, that index less the one within the layers was 0.2 to 0.6 too high, so a large birefringence may be half the real one, and a small one many times too small or of the wrong sign. r²SCAN+rVV10 misplaces the f levels of Ce, so the transitions from or to them are unreliable.", "The onsets share the error of HSE06's gap. In our three tests on gaps that end in an empty f level, HSE06 without spin–orbit coupling lay 0 to 1.1 eV above the measured optical gap.", "Coordinates of k are in the reciprocal axes of the conventional cell.", "The remaining notes are on the crystal's structure and ground state.", "r²SCAN leaves the 4f electron of trivalent Ce at the Fermi level, which can make an insulator a metal. A partly filled 4f shell has several states in r²SCAN, and a calculation can end in one that is up to 0.1 eV per atom above the lowest.", "The gap of a halide in r²SCAN+rVV10 is typically 25 to 35% too narrow, by our tests."], "caution": "Some of these results are doubtful; see the notes after them.", "values": {"refractive_index_at_long_wavelengths": 2.25, "electronic_permittivity": 5.06, "refractive_index_at_589_nm": 3.13, "refractive_index_at_589_nm_by_polarisation": {"along c": 2.75, "perpendicular to the bc plane": 3.08, "along b": 3.52}, "birefringence_at_long_wavelengths": 0.151, "birefringence_at_589_nm": 0.769, "abbe_number": null, "onset_of_direct_absorption_at_1_per_μm_eV": 2.09, "onset_above_band_gap_eV": 0.05, "onset_of_direct_absorption_at_10_per_μm_eV": 2.18, "direct_absorption_at_589_nm_per_μm": 1.9, "efficiency_of_an_ideal_solar_cell_0.5_μm_thick_by_direct_absorption_percent": 20.4}, "structure": {"cell": {"a": 11.062, "b": 8.838, "c": 6.964, "beta": 96.61}, "sites": [["Ce", "4i", 0.1972, 0, 0.4394], ["Br", "4i", 0.0595, 0, 0.759], ["Br", "4i", 0.3359, 0, 0.1522], ["Br", "8j", 0.1341, 0.3074, 0.3257]], "relaxed_in": "r²SCAN+rVV10", "starting_structure": "a calculated one, made by putting other elements into a structure from the Materials Project or the Crystallography Open Database and relaxing it with the learned potential PET-OMat"}, "ground_state": {"method": "r²SCAN+rVV10", "program": "dft", "energy_above_hull_meV_per_atom": 20, "magnetic_order": "none"}, "notes_on_the_results": {"notes": ["Every transition is moved up by 0.94 eV, which makes the least direct gap 2.05 eV, as in HSE06. That is also its band gap, to within 0.02 eV.", "The transition across r²SCAN+rVV10's least direct gap, at a point near k = (0.13, 0, 0.37), is forbidden or nearly so: its Kane energy 2|p|²/m is under 0.01 eV. No transition at that point up to 3.0 eV higher has a mean Kane energy of 1 eV.", "The polarisations' onsets lie close together: their spread, from where one reaches 1 per μm to where all do, is 0.04 eV.", "Up to 9 eV, the mean ε₂, smoothed by 0.1 eV, has peaks of 6.1 at 2.5 eV, 3.1 at 6.3 eV and 4.9 at 8.7 eV.", "Light of 589 nm lies above the direct gap, so the index there is the real part of a complex one, which we haven't tested and which can change fast with the wavelength. The mean index doesn't rise from 656 nm to 486, where it is 2.65 and 2.58, so it has no Abbe number.", "Sunlight (AM1.5G) offers 13.7 mA/cm² above the band gap of 2.04 eV, of which a film 500 nm thick on a mirror, with no reflection at its front, absorbs 12.8. With only the radiative loss of a perfect absorber with that gap, a film's efficiency would be 20.4%.", "Spin–orbit coupling, which is left out, narrows the least direct gap by 0.15 eV, and may move the onsets by as much.", "The remaining notes are on the crystal's structure and ground state.", "The crystal lies 20 meV per atom above another structure of this formula, one built by analogy with a form of ThBr₄, in space group I4_1/a.", "Its Ce comes out tetravalent, with no moment, which is doubtful in a compound without N, O, F or Cl: in our tests Ce was trivalent in all 30 such compounds that had a gap and a measured structure, though most of their formulas ask for that. So the real crystal, if it exists, may have moments on Ce, and then a narrower gap or none, whatever the method's usual error."]}, "run_times": {"this_property": ["HSE06 single point with band energies (10 atoms, 50 k-points, bands at 6 k-points): 2.7 min on 16 vCPUs (AMD EPYC).", "r²SCAN+rVV10 single point with independent-particle optics (10 atoms, 48 k-points, 12-point k-mesh for the optics, 123 bands, k·p interpolation between the k-points): 99 s on 4 vCPUs (Intel Xeon).", "r²SCAN+rVV10 single point with independent-particle optics (10 atoms, 48 k-points, 1 k-point for the optics, 41 empty bands): 71 s on 4 vCPUs (Intel Xeon).", "Together these used 55 vCPU-minutes."]}}